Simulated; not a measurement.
{"series": "AlN with 8 Ca on cation sites and 8 X on cation sites, in a cell of 48 formula units, as a film at -3% strain", "what_changes": "the element X", "about": "These values are gathered from the members' own records, and the series may have further members that aren't given here. A pair of members is compared in the methods that have both. The methods disagree on it if two put it in opposite orders, each by more than any stated margin, and it's otherwise too close to tell if one is within that margin. Signs are counted likewise. A percentage is null where the mean size is within the margin. Agreement between methods doesn't show that they're right.", "quantities": [{"quantity": "the wurtzite phase's gap, in eV", "methods_and_checks": ["DFT, from structures that the learned potential PET-MAD proposed. Each semilocal functional has its own relaxations, and any other method is a single point on those of r²SCAN+rVV10. A film is a bulk cell, strained from its own composition's stress-free wurtzite phase. The gap counts a defect's level. The nearest checks against measurements follow. The HSE06 gap, against AlScN, AlBN, AlYN and ZnMgO films: 12% off on 13 values (mark 10%); the changes are 39% off; 7 of 8 go the right way. This missed our marks."], "agreement": {"margin": 0.03, "all methods": {"on_each_pair's_order": {"agree": 6, "disagree": 0}}, "r²SCAN against r²SCAN+rVV10": {"on_each_pair's_order": {"agree": 6, "disagree": 0}, "mean_difference": 0.0075, "mean_absolute_difference_as_percent_of_the_mean_size": 0.3}, "PBEsol against r²SCAN+rVV10": {"on_each_pair's_order": {"agree": 6, "disagree": 0}, "mean_difference": -0.375, "mean_absolute_difference_as_percent_of_the_mean_size": 17.0}, "LDA against r²SCAN+rVV10": {"on_each_pair's_order": {"agree": 6, "disagree": 0}, "mean_difference": -0.345, "mean_absolute_difference_as_percent_of_the_mean_size": 15.7}, "HSE06 against r²SCAN+rVV10": {"on_each_pair's_order": {"agree": 6, "disagree": 0}, "mean_difference": 0.787, "mean_absolute_difference_as_percent_of_the_mean_size": 35.8}}}, {"quantity": "the barrier to uniform reversal by the layered hexagonal structure, in meV per formula unit"}, {"quantity": "the barrier on the lowest free path found, in meV per formula unit"}, {"quantity": "the polarisation that reverses by the layered hexagonal structure, in μC/cm²", "methods_and_checks": ["DFT, from structures that the learned potential PET-MAD proposed. Each semilocal functional has its own relaxations, and any other method is a single point on those of r²SCAN+rVV10. A film is a bulk cell, strained from its own composition's stress-free wurtzite phase. The nearest checks against measurements follow, for r²SCAN+rVV10. The polarisation, against the remanent one of AlScN, AlBN, AlYN, AlGdN, GaScN and ZnMgO films: 7% off on 15 values (mark 10%); the changes are 37% off; 6 of 6 go the right way. This met our marks."], "agreement": {"margin": 0.3, "all methods": {"on_each_pair's_order": {"agree": 6, "disagree": 0}}, "r²SCAN against r²SCAN+rVV10": {"on_each_pair's_order": {"agree": 6, "disagree": 0}, "mean_difference": -0.5, "mean_absolute_difference_as_percent_of_the_mean_size": 0.4}, "PBEsol against r²SCAN+rVV10": {"on_each_pair's_order": {"agree": 6, "disagree": 0}, "mean_difference": -0.575, "mean_absolute_difference_as_percent_of_the_mean_size": 0.4}, "LDA against r²SCAN+rVV10": {"on_each_pair's_order": {"agree": 6, "disagree": 0}, "mean_difference": 1.5, "mean_absolute_difference_as_percent_of_the_mean_size": 1.1}}}]}